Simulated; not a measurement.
{"film": "amorphous InGaZnO₄ (cooled at 3 K/ps)", "defect": "one added H", "series": "Added H atoms in amorphous InGaZnO₄ (cooled at 3 K/ps), from site to site", "method": "Plane-wave PAW DFT in our DFT code, at the one k-point (¼, ¼, ¼) and at the film's own fixed lattice. r²SCAN found the structures, with the middle of a smooth cutoff at 330 eV in the searches and then at 540 eV. HSE06, DD-PBE0 and HISS are single points at those structures, at 510 eV. DD-PBE0 has 1/ε∞ = 0.275 of exact exchange, by the film's calculated ε∞, and HISS is a double range-separated hybrid. An even number of electrons was relaxed without spin, and then tested for a lower magnetic state in r²SCAN, but in the hybrids only at saddles with a narrow gap. \"HSE06, relaxed\" is no single point, but has each structure converged again in HSE06. At each charge DFT relaxed starting structures about the site, and for a full shell that stayed there a learned potential proposed more. The lowest form at the site was taken, which needn't be the lowest in the cell. Where hops were searched, it then settled, step by step, into any lower minimum that it reaches with its electrons kept, either over less than 0.2 eV or, if that minimum is no hop away, by a way no higher than its lowest hop. Values are for the settled form unless they say otherwise. H was searched throughout one sphere, of radius 3.5 Å about an O, so its forms lie at different places. At +1 it's a hydroxyl. At −1 it was searched as H⁻ on metal, and separately as a hydroxyl beside two electrons that metals trap within 4.2 Å of the H, and a level takes the lower of those in each method unless it says otherwise. That second search mostly began by drawing two metals together as the O between them made way. It had no learned potential, hops or settling, so how fast its form arises is unknown, and charge 0 wasn't started from it. A hop moves an O or H by over 1.5 Å to another site, or changes what an H is bonded to. It keeps any trapped electrons at every minimum and saddle on its way, and in r²SCAN has a barrier back of at least 0.15 eV. Its barrier is r²SCAN's highest saddle over the start, with no zero-point energy or correction for images. Where it has several, those within 0.1 eV of that one were tested too, and some lower ones, as where its prefactor is large. Its rate adds the waiting time over any of them that lengthens the wait by a quarter or more in some method. An untested one may still be the slowest. A rate is along that one way, and counts no time in any minimum but the start. A hop's end may fall further. A single hop may be undone, so these aren't the activation energies of diffusion. Climbing-image nudged elastic bands (NEBs) ran towards the likeliest neighbouring minima. A saddle was sought at each hump, and any that converged was relaxed down both sides, until saddles, or NEBs with no hump, joined the two ends, or a few rounds had run. The lowest hops found are given, with each sort of end in turn. Rates are from harmonic transition-state theory with quantum modes and no thermal expansion, times Skodje and Truhlar's tunnelling factor for a parabolic barrier. A prefactor is one saddle's rate divided by exp(−barrier/kT), so it includes the zero-point energy, which the barrier leaves out. Every method's rate has r²SCAN's prefactor, in which any other mode within 15 cm⁻¹ of zero counts as 15. The modes are the whole cell's, at the lower cutoff. Structures and charges are r²SCAN's. In, Ga and Zn count as bonded to O within 2.65, 2.35 and 2.5 Å, and to H within 2.45, 2.2 and 2.25. A bond to O is broken or made if it passes that by 0.15 Å on both sides. Coordinates are in Å from the O, the vacant site, the H or the middle of two H.", "film's_making": "The film is modelled by 8 cubic, periodic and stoichiometric cells of 168 atoms, with no surface and no hydrogen of their own. A learned potential cooled each from a melt, at 3 K/ps from 1,900 to 700 K, at no pressure. r²SCAN relaxed the cells to zero pressure, though a cube keeps a shear stress of about 1 GPa, and aged them: it put a vacancy (neutral, and +2) or a proton at each O, or a hydride beside each metal atom, relaxed, undid that and relaxed again, and kept any form that was over 0.04 eV lower with no O–O or metal–metal bond. A wider search can still find lower ones. A sputtered or ALD film isn't made so, and its structure may differ.", "known_errors": "At 34 sites r²SCAN's search was repeated with twice the effort and another seed. Of their 50 lowest barriers, 37 stayed within 0.05 eV. The rest moved by a median of 24%, and three several-fold, mostly as the defect began in another form. At the full cutoff and with opposite finite differences, 12 hops' r²SCAN prefactors moved by 0.08 of a decade (root mean square; 20%), but the harmonic approximation itself wasn't tested. Converged again in cells eight times as large, in r²SCAN at the lower cutoff, 61 barriers moved by 0.10 eV (root mean square; 12% of their mean), and most where the defect rearranges the film widely. Nine more had saddles whose filled level lay over r²SCAN's conduction edge or within 0.3 eV of it, and at least four of those ionised. Even with their electrons kept at the defect, the nine fell by 25% on average (17% in HSE06 at those structures), and two by over 75%. At the same structures, 31 r²SCAN barriers differed in VASP by 0.05 eV (root mean square; 6%). Against the RPA at the same structures, 36 barriers of defects with H were on average 12% lower in r²SCAN, and 7 to 8% in HSE06 and DD-PBE0, while HISS's scattered by 12%. For 24 of bare vacancies, the root mean square difference was 5% in HSE06 and DD-PBE0, 10% in r²SCAN and 14% in HISS. ", "lab_check": "We found no measurement of single hops in a film, or of H⁻'s, so only H⁺'s long-range diffusion was tested. For H⁺ in crystalline In₂O₃, HSE06's diffusivity at 450 °C was 6 times the measured one, within our bar of 30 times, but its activation energy was 44% (0.21 eV) too high, which misses our bar of 25%. In amorphous InGaZnO₄, HSE06's diffusivity (a geometric mean of eight cells) was off from four measured ones by a factor of 12 (from the logarithms' root mean square), within the bar of 30, being about 12 times too low at 100 °C and 19 times too high at 400. Its activation energy was 54% (0.44 eV) over the slope through those four, which misses the bar of 25%, and the other methods' were 46 to 68% over. The search was widened after the first comparison, in which HSE06 had a factor of 14 and 61%. The four are from one study, by way of a later paper's figure, of films rich in H whose ratio we took to be 1:1:1, and don't lie on one line: deuterium's slope up to 200 °C is 0.89 eV, and H's from 300 °C is 1.29. In crystalline ZnO, where we set no bar as measured slopes disagree, HSE06's diffusivity at 300 °C was about 85 times two measured ones, which traps may lower. Models of films' anneals and transistors' drift that were built on like calculations have missed their tests against measurements.", "cell": {"atoms": "In24 Ga24 Zn24 O96", "side_Å": 12.95, "film's_density_g/cm³": 5.88}, "site": "cell 2, site 90, an O that was chosen at random, apart from its cell's others", "charges": [{"charge": "+1", "start": {"hydrogen_is": "a hydroxyl", "hydrogen": [{"nearest_O_Å": 0.968, "next_O_Å": 2.59, "between_those_O_Å": 3.46, "nearest_O's_metals": "Zn at 2.01 Å (4 O), In at 2.06 Å (5 O)", "Bader_charge_e": 0.59}]}, "search": "50 relaxations at neighbouring places, 61 NEBs and 71 saddles, after pooling with another search in this cell", "hops": [{"hop": "the proton moves to another O", "saddles_on_the_way": 1, "H_moves_Å": [1.45], "film's_change": {"furthest_move": "O by 1.11 Å", "move_over_0.5_Å": "2 O, 1 Ga, 1 Zn and 1 In", "bonds_broken": "2 Ga–O and 2 Zn–O", "bonds_made": "3 Ga–O and 2 Zn–O"}, "saddle": {"its_unstable_mode_moves_most": "H", "hydrogen": [{"nearest_O_Å": 1.248, "next_O_Å": 1.27, "between_those_O_Å": 2.52, "nearest_O's_metals": "Ga at 1.87 Å (4 O), In at 2.14 Å (5 O)", "Bader_charge_e": 0.62}], "atoms_within_3.5_Å_of_the_moving_H_xyz": "H 0.00 0.00 0.00; O 0.16 0.58 1.09; O -0.16 -0.68 -1.06; Zn 1.01 -2.37 -0.68; Ga -2.04 -1.32 -1.17; Ga -1.28 1.13 2.16; O 2.28 -1.49 0.55; O 0.02 -2.62 0.94; In 2.08 1.38 1.62; Ga 1.20 -1.76 2.11; O -2.65 1.07 0.97; In 1.09 -0.03 -2.89; O -2.62 0.35 -1.80; O -0.56 3.11 -1.06; In -2.41 2.23 -0.76", "imaginary_wavenumber_cm⁻¹": 1183}, "end": {"hydrogen_is": "a hydroxyl", "hydrogen": [{"nearest_O_Å": 0.977, "next_O_Å": 2.23, "between_those_O_Å": 3.19, "nearest_O's_metals": "Ga at 1.91 Å (4 O), In at 2.17 Å (5 O)", "Bader_charge_e": 0.62}]}, "end_over_the_start_eV": {"r²SCAN": 0.31, "HSE06": 0.34, "DD-PBE0": 0.34, "HISS": 0.32, "HSE06, relaxed": 0.34}, "barrier_eV": {"r²SCAN": 0.69, "HSE06": 0.78, "DD-PBE0": 0.8, "HISS": 0.91, "HSE06, relaxed": 0.78}, "barrier's_range_across_methods": {"eV": 0.22, "percent_of_their_mean": 27}, "zero-point_change_eV": -0.14, "rates": {"100 °C": {"prefactor_THz": 1900.0, "log10_of_the_rate_per_second": {"r²SCAN": 5.9, "HSE06": 4.8, "DD-PBE0": 4.5, "HISS": 3.0, "HSE06, relaxed": 4.8}, "range_in_decades": 2.9, "H's_rate_over_D's": 6.8}, "250 °C": {"prefactor_THz": 370.0, "log10_of_the_rate_per_second": {"r²SCAN": 7.9, "HSE06": 7.1, "DD-PBE0": 6.9, "HISS": 5.8, "HSE06, relaxed": 7.1}, "range_in_decades": 2.1, "H's_rate_over_D's": 3.7}, "400 °C": {"prefactor_THz": 170.0, "log10_of_the_rate_per_second": {"r²SCAN": 9.0, "HSE06": 8.4, "DD-PBE0": 8.2, "HISS": 7.4, "HSE06, relaxed": 8.4}, "range_in_decades": 1.6, "H's_rate_over_D's": 2.7}}}, {"hop": "the proton moves to another O", "saddles_on_the_way": 6, "at_the_highest": "H turns on its O", "H_moves_Å": [2.18], "film's_change": {"furthest_move": "In by 2.08 Å", "move_over_0.5_Å": "3 In, 2 Zn, 1 Ga and 3 O", "bonds_broken": "4 In–O, 2 Ga–O and 2 Zn–O", "bonds_made": "4 In–O, 2 Ga–O and 2 Zn–O"}, "saddle": {"its_unstable_mode_moves_most": "H", "hydrogen": [{"nearest_O_Å": 0.964, "next_O_Å": 2.04, "between_those_O_Å": 2.87, "nearest_O's_metals": "In at 2.09 Å (5 O), In at 2.17 Å (5 O)", "Bader_charge_e": 0.55}], "atoms_within_3.5_Å_of_the_moving_H_xyz": "H 0.00 0.00 0.00; O 0.54 0.80 -0.05; O -0.92 -1.27 1.31; Zn 0.74 -1.98 0.56; O -2.22 0.82 -0.39; In -0.96 2.04 0.90; Ga -2.38 -0.94 0.12; O 1.92 -0.90 1.57; In 1.39 1.16 -1.93; O 1.24 -2.64 -1.11; Ga 3.06 0.25 0.70; O -1.96 -2.32 -1.05; O -0.60 2.04 -2.45; O 3.09 -0.01 -1.17; O 0.05 1.84 2.79; Ga -2.32 1.32 -2.20", "imaginary_wavenumber_cm⁻¹": 153}, "end": {"hydrogen_is": "a hydroxyl", "hydrogen": [{"nearest_O_Å": 1.019, "next_O_Å": 1.56, "between_those_O_Å": 2.55, "nearest_O's_metals": "Ga at 1.91 Å (4 O), In at 2.33 Å (6 O), In at 2.50 Å (6 O)", "Bader_charge_e": 0.61}]}, "end_over_the_start_eV": {"r²SCAN": 0.96, "HSE06": 0.85, "DD-PBE0": 0.84, "HISS": 0.77, "HSE06, relaxed": 0.84}, "barrier_eV": {"r²SCAN": 1.11, "HSE06": 1.02, "DD-PBE0": 0.99, "HISS": 0.87, "HSE06, relaxed": 1.01}, "barrier's_range_across_methods": {"eV": 0.25, "percent_of_their_mean": 25}, "zero-point_change_eV": 0.06, "other_saddles_that_slow_it": [{"over_r²SCAN's_highest_eV": {"r²SCAN": -0.07, "HSE06": 0.05, "DD-PBE0": 0.09, "HISS": 0.29}, "imaginary_wavenumber_cm⁻¹": 71, "zero-point_change_eV": -0.01, "prefactor_THz": {"100 °C": 6.3, "250 °C": 6.6, "400 °C": 6.7}}], "rates": {"100 °C": {"prefactor_THz": 2.0, "log10_of_the_rate_per_second": {"r²SCAN": -2.7, "HSE06": -1.8, "DD-PBE0": -1.9, "HISS": -2.8, "HSE06, relaxed": -1.7}, "range_in_decades": 1.0, "H's_rate_over_D's": 1.2}, "250 °C": {"prefactor_THz": 3.0, "log10_of_the_rate_per_second": {"r²SCAN": 1.7, "HSE06": 2.3, "DD-PBE0": 2.3, "HISS": 1.7, "HSE06, relaxed": 2.4}, "range_in_decades": 0.7, "H's_rate_over_D's": 1.1}, "400 °C": {"prefactor_THz": 3.6, "log10_of_the_rate_per_second": {"r²SCAN": 4.2, "HSE06": 4.6, "DD-PBE0": 4.6, "HISS": 4.2, "HSE06, relaxed": 4.6}, "range_in_decades": 0.5, "H's_rate_over_D's": 1.1}}, "notes": ["Its rates, and H's over D's (in r²SCAN), count the other saddle given too, while the barrier and the prefactor beside them are those of r²SCAN's highest alone. A height over it is from single points at both saddles, as the search left them, with spin tested only at a narrow gap. Relaxed HSE06 takes HSE06's."]}, {"hop": "the proton moves to another O", "saddles_on_the_way": 4, "H_moves_Å": [2.32], "film's_change": {"furthest_move": "In by 2.28 Å", "move_over_0.5_Å": "3 In, 2 Zn, 1 Ga and 5 O", "bonds_broken": "3 In–O, 2 Ga–O and 2 Zn–O", "bonds_made": "5 In–O, 3 Ga–O and 2 Zn–O"}, "saddle": {"its_unstable_mode_moves_most": "H", "hydrogen": [{"nearest_O_Å": 1.145, "next_O_Å": 1.38, "between_those_O_Å": 2.52, "nearest_O's_metals": "Ga at 1.97 Å (4 O), Ga at 1.99 Å (5 O), In at 2.23 Å (5 O)", "Bader_charge_e": 0.61}], "atoms_within_3.5_Å_of_the_moving_H_xyz": "H 0.00 0.00 0.00; O 1.00 -0.46 0.33; O -1.17 0.69 -0.25; Ga 2.03 0.51 -1.05; O 0.76 0.26 -2.32; O -0.73 -2.24 -0.85; In -2.21 -1.16 0.23; In 0.59 -0.20 2.51; Ga 1.34 -2.38 -0.06; O -1.29 -1.05 2.18; In -0.40 2.80 0.53; O 0.30 1.86 2.21; In -1.20 1.31 -2.30; In -0.08 -1.65 -2.69; O 2.20 2.29 -0.56", "imaginary_wavenumber_cm⁻¹": 591}, "end": {"hydrogen_is": "a hydroxyl", "hydrogen": [{"nearest_O_Å": 0.978, "next_O_Å": 2.16, "between_those_O_Å": 3.11, "nearest_O's_metals": "In at 2.18 Å (6 O), In at 2.27 Å (6 O)", "Bader_charge_e": 0.57}]}, "end_over_the_start_eV": {"r²SCAN": 0.49, "HSE06": 0.44, "DD-PBE0": 0.43, "HISS": 0.39, "HSE06, relaxed": 0.43}, "barrier_eV": {"r²SCAN": 1.14, "HSE06": 1.2, "DD-PBE0": 1.22, "HISS": 1.33, "HSE06, relaxed": 1.19}, "barrier's_range_across_methods": {"eV": 0.18, "percent_of_their_mean": 15}, "zero-point_change_eV": -0.07, "rates": {"100 °C": {"prefactor_THz": 35.0, "log10_of_the_rate_per_second": {"r²SCAN": -1.9, "HSE06": -2.7, "DD-PBE0": -2.9, "HISS": -4.4, "HSE06, relaxed": -2.6}, "range_in_decades": 2.4, "H's_rate_over_D's": 3.3}, "250 °C": {"prefactor_THz": 15.0, "log10_of_the_rate_per_second": {"r²SCAN": 2.1, "HSE06": 1.6, "DD-PBE0": 1.4, "HISS": 0.4, "HSE06, relaxed": 1.7}, "range_in_decades": 1.7, "H's_rate_over_D's": 2.4}, "400 °C": {"prefactor_THz": 9.2, "log10_of_the_rate_per_second": {"r²SCAN": 4.4, "HSE06": 4.0, "DD-PBE0": 3.9, "HISS": 3.0, "HSE06, relaxed": 4.0}, "range_in_decades": 1.4, "H's_rate_over_D's": 2.0}}}]}, {"charge": "−1", "start": {"hydrogen_is": "H on metal", "hydrogen": [{"nearest_O_Å": 2.542, "its_metals": "Zn at 1.81 Å (4 O), Zn at 1.97 Å (4 O), Ga at 2.03 Å (5 O)", "Bader_charge_e": -0.5}]}, "search": "22 relaxations at neighbouring places, 15 NEBs and 14 saddles", "ionising": "It can give electrons to the conduction band, as it becomes a hydroxyl. In r²SCAN the lowest such way found has its top 1.31 eV over the start. That is only an upper bound, and has no rate, since the band lies well over its true edge at this k-point.", "hops": [{"hop": "H moves among the metals", "saddles_on_the_way": 1, "H_moves_Å": [1.74], "film's_change": {"furthest_move": "O by 1.17 Å", "move_over_0.5_Å": "2 O", "bonds_broken": "1 In–O and 2 Zn–O", "bonds_made": "1 In–O and 1 Ga–O"}, "saddle": {"its_unstable_mode_moves_most": "H", "hydrogen": [{"nearest_O_Å": 2.495, "its_metals": "Zn at 1.67 Å (4 O), Zn at 1.70 Å (4 O)", "Bader_charge_e": -0.43}], "atoms_within_3.5_Å_of_the_moving_H_xyz": "H 0.00 0.00 0.00; Zn -0.22 -0.85 1.42; Zn 0.86 -0.75 -1.26; O 1.09 1.45 -1.72; O -2.30 0.19 1.06; O 1.72 -1.56 1.10; Zn 0.38 2.55 -0.26; O -0.50 -0.59 -2.70; Ga -0.60 1.23 -2.67; O -2.11 1.65 -1.65; Ga -1.52 1.63 2.27; O -1.26 2.81 0.81; O -0.84 -2.70 1.50; O -0.71 0.08 3.13", "imaginary_wavenumber_cm⁻¹": 39}, "end": {"hydrogen_is": "H on metal", "hydrogen": [{"nearest_O_Å": 2.58, "its_metals": "Zn at 1.66 Å (4 O), Zn at 1.67 Å (4 O)", "Bader_charge_e": -0.43}]}, "end_over_the_start_eV": {"r²SCAN": 0.08, "HSE06": 0.06, "DD-PBE0": 0.06, "HISS": 0.03, "HSE06, relaxed": 0.06}, "barrier_eV": {"r²SCAN": 0.39, "HSE06": 0.41, "DD-PBE0": 0.41, "HISS": 0.42}, "barrier's_range_across_methods": {"eV": 0.03, "percent_of_their_mean": 7}, "zero-point_change_eV": 0.01, "rates": {"100 °C": {"prefactor_THz": 1.3, "log10_of_the_rate_per_second": {"r²SCAN": 6.9, "HSE06": 6.6, "DD-PBE0": 6.5, "HISS": 6.5}, "range_in_decades": 0.4, "H's_rate_over_D's": 0.8}, "250 °C": {"prefactor_THz": 1.5, "log10_of_the_rate_per_second": {"r²SCAN": 8.4, "HSE06": 8.3, "DD-PBE0": 8.2, "HISS": 8.2}, "range_in_decades": 0.3, "H's_rate_over_D's": 0.9}, "400 °C": {"prefactor_THz": 1.7, "log10_of_the_rate_per_second": {"r²SCAN": 9.3, "HSE06": 9.2, "DD-PBE0": 9.1, "HISS": 9.1}, "range_in_decades": 0.2, "H's_rate_over_D's": 0.9}}, "notes": ["At the saddle, a run in relaxed HSE06 failed."]}, {"hop": "H moves among the metals", "saddles_on_the_way": 1, "H_moves_Å": [2.98], "film's_change": {"furthest_move": "O by 1.72 Å", "move_over_0.5_Å": "2 O", "bonds_broken": "1 Ga–O", "bonds_made": "1 In–O"}, "saddle": {"its_unstable_mode_moves_most": "H", "hydrogen": [{"nearest_O_Å": 2.266, "its_metals": "Ga at 1.64 Å (4 O), Zn at 2.22 Å (4 O)", "Bader_charge_e": -0.47}], "atoms_within_3.5_Å_of_the_moving_H_xyz": "H 0.00 0.00 0.00; Ga 0.45 1.03 1.20; Zn 1.31 -1.75 0.40; O -0.35 -2.13 -0.70; O 0.70 2.31 -0.28; O 1.13 -0.64 2.07; In -1.46 -0.69 -1.91; Zn -1.56 -1.82 0.83; O -1.11 1.36 2.06; O -0.10 0.82 -2.64; Ga -0.65 2.26 -1.56; O -2.22 1.42 -1.02; Zn 2.32 1.88 -1.35; In -2.88 1.35 1.02; O 1.62 1.98 2.37; O -2.87 -0.75 1.84", "imaginary_wavenumber_cm⁻¹": 194}, "end": {"hydrogen_is": "H on metal", "hydrogen": [{"nearest_O_Å": 2.437, "its_metals": "Zn at 1.72 Å (4 O), Ga at 1.92 Å (4 O), In at 2.43 Å (6 O)", "Bader_charge_e": -0.5}]}, "end_over_the_start_eV": {"r²SCAN": 1.0, "HSE06": 1.0, "DD-PBE0": 1.01, "HISS": 1.08}, "barrier_eV": {"r²SCAN": 1.23, "HSE06": 1.24, "DD-PBE0": 1.26, "HISS": 1.33, "HSE06, relaxed": 1.25}, "barrier's_range_across_methods": {"eV": 0.1, "percent_of_their_mean": 8}, "zero-point_change_eV": 0.01, "rates": {"100 °C": {"prefactor_THz": 4.5, "log10_of_the_rate_per_second": {"r²SCAN": -4.0, "HSE06": -4.1, "DD-PBE0": -4.3, "HISS": -5.3, "HSE06, relaxed": -4.2}, "range_in_decades": 1.3, "H's_rate_over_D's": 1.0}, "250 °C": {"prefactor_THz": 5.2, "log10_of_the_rate_per_second": {"r²SCAN": 0.8, "HSE06": 0.7, "DD-PBE0": 0.6, "HISS": -0.1, "HSE06, relaxed": 0.7}, "range_in_decades": 0.9, "H's_rate_over_D's": 1.0}, "400 °C": {"prefactor_THz": 5.6, "log10_of_the_rate_per_second": {"r²SCAN": 3.5, "HSE06": 3.4, "DD-PBE0": 3.3, "HISS": 2.8, "HSE06, relaxed": 3.4}, "range_in_decades": 0.7, "H's_rate_over_D's": 1.1}}, "notes": ["At the end, relaxing in HSE06 led to another structure, with a move of 0.8 Å, so that has no value."]}]}], "note_on_the_runs": "A run of rough relaxations has up to four, with the time of all and the steps of the longest.", "run_times": ["rough r²SCAN relaxations of a search, in our DFT code, 16 runs (169 atoms): 123 to 522 s each on 8 vCPUs (AMD EPYC).", "rough r²SCAN bands, with their saddles and descents, in our DFT code, 76 runs (169 atoms): 108 to 2,276 s each on 8 vCPUs (AMD EPYC, AMD EPYC 9755, Intel Xeon).", "rough r²SCAN relaxations of a search, in our DFT code, 4 runs (169 atoms): 384 to 729 s each on 4 vCPUs (AMD EPYC, Intel Xeon).", "a rough r²SCAN saddle and its descents, in our DFT code (169 atoms): 329 s on 4 vCPUs (AMD EPYC).", "r²SCAN saddle search and single point, in our DFT code, 6 runs (169 atoms): 295 to 591 s each on 8 vCPUs (AMD EPYC, AMD EPYC 9755).", "single points in HSE06, DD-PBE0, HISS, with the search for lower states, in our DFT code, 6 runs (169 atoms): 39 to 57 s each on one H100.", "HSE06 saddle search and single point, in our DFT code, 3 runs (169 atoms): 28 to 41 s each on one H100.", "r²SCAN relaxation and single point, in our DFT code, 5 runs (169 atoms): 172 to 239 s each on 8 vCPUs (AMD EPYC).", "HSE06 relaxation and single point, in our DFT code, 3 runs (169 atoms): 23 to 26 s each on one H100.", "the whole cell's rough r²SCAN force constants, by finite differences, in our DFT code, 7 runs (169 atoms): 174 to 185 s each on one H100.", "single points in HSE06, DD-PBE0, HISS, with the search for lower states, in our DFT code, 4 runs (169 atoms): 44 to 58 s each on one H200.", "HSE06 relaxation and single point, in our DFT code, 2 runs (169 atoms): 27 to 47 s each on one H200.", "the whole cell's rough r²SCAN force constants, by finite differences, in our DFT code, 3 runs (169 atoms): 187 to 209 s each on one H200.", "HSE06 saddle search and single point, in our DFT code (169 atoms): 28 s on one H200.", "single points in r²SCAN, HSE06, DD-PBE0, HISS, with the search for lower states, in our DFT code, 4 runs (169 atoms): 41 to 42 s each on one H100."]}